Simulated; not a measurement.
{"material": "amorphous SiO₂/largely crystalline HfO₂ with an oxide layer of 75% Mg and 25% B", "family": "dipole layers between amorphous silica and largely crystalline hafnia", "design": {"dopant": "Mg", "codopant": "B", "share": 25}, "added_cations_1e14_per_cm2": {"B": 1.81, "Mg": 5.44}, "method": "Learned potentials made this structure. NEP89 quenched the two films, and PET-MAD relaxed them, and then, with every mass set to 25 u, melted the middle of the stack at 5000 K, held it at 3200 K for 4.5 ps, cooled it to 1400 K in 9 ps and then to 100 K, and relaxed it. r²SCAN at 500 eV (PAW, Γ point, dipole correction) then relaxed it for up to 12 steps, towards 0.12 eV/Å. Atoms tagged 0 stayed where the potentials put them, and those tagged 2 moved as one body. The undoped stacks' and crystalline oxides' values were calculated beforehand in the DFT code, with the same PAW files. A threshold shift is the vacuum step of a blank, which is the same stack with a layer of HfO₂, less this stack's.", "check_against_measurements": "This method missed its check: for six elements, differences between mean shifts were 0.32 V off, where 0.25 was allowed and predicting no change gives 0.44. That supports a large change's direction, and not its size. The other quantities are unchecked.", "limits": "There is no silicon channel, gate metal or fixed charge, and the layer was put at the interface by hand. The potentials have no explicit long-range electrostatics. PET-MAD's energies favour large dipoles more than r²SCAN's do, so it probably exaggerates differences between layers. The slab's free faces can set its gap. The melt's height is fixed by an assumed volume for each oxide, which the added thickness mostly repeats.", "note": "This is one small glass. Its step scatters from glass to glass by 0.6 to 1.2 V, depending on the layer, so only the mean of many is a prediction. A state's shares are as the DFT code divides it among the atoms, and another division would give other shares.", "zero_of_the_shifts": "The blank only adds HfO₂ to HfO₂, which should shift nothing, yet its vacuum step lies 0.26 ± 0.05 V from that of the stack with no layer, for an unknown cause. So the zero of these shifts is unsure by about that much, and those from the blank were mostly more negative than the measured ones. This layer's mean shift is negative from the blank and positive from the stack with no layer, so the calculation doesn't show which way it moves a threshold.", "threshold_shift_of_all_cells_V": {"mean": -0.248, "standard_error": 0.075, "cells": 127, "mean_from_the_stack_with_no_layer": 0.017}, "r2SCAN": {"vacuum_step_hafnia_less_silica_eV": -1.525, "slab_gap_eV": 4.057, "highest_filled_state_shares": {"O": 0.94, "Si": 0.03, "Hf": 0.01, "B": 0.0, "Mg": 0.01}, "lowest_empty_state_shares": {"O": 0.38, "Si": 0.0, "Hf": 0.61, "B": 0.0, "Mg": 0.0}, "threshold_shift_V": -0.305, "largest_force_left_eV_per_angstrom": 0.115, "dopants": {"B": {"effective_coordination_number": 2.96, "oxygen_bond_angstrom": 1.363, "share_of_its_oxygens_on_Si": 0.8, "share_of_its_oxygens_on_Hf": 0.0}, "Mg": {"effective_coordination_number": 4.15, "oxygen_bond_angstrom": 2.031, "share_of_its_oxygens_on_Si": 0.5, "share_of_its_oxygens_on_Hf": 0.73}}, "Si_O_Si_bridges": 39, "oxygens_on_one_Si": 18, "O_O_bonds": 0}, "structure_from_the_learned_potentials": {"cell_angstrom": [10.5, 10.5, 28.0], "elements": "O O Si O O Si O O O O Si Si O Si O O Si Si Si O Si O O O Si Si O O O O Si Si O O O O Si O O O O O Si O Si Si O Si O O O O Si O O O O O O O O Si O Si Si Si O O Si O O O O O Hf O O O O O O Hf Hf Hf Hf O Hf Hf O O O O O O O Hf O Hf O O O O O O Hf O Hf Hf O O Hf O Hf O O O O O Hf Hf Hf O O Hf O O O Hf O O O Hf Hf O O Hf O O O O Hf Hf O O B Mg Mg O O O B Mg Mg O Mg O Mg O O O O", "tags": "10011100110111100111001010010100011010000001010000110001011001111111010121122121211112211111222221211221122211222122111111112222111221221211222211111111111111111", "positions_angstrom": [[3.037, 4.092, 14.496], [4.109, 6.675, 7.297], [1.584, 4.051, 7.82], [7.368, 6.76, 13.274], [6.097, 0.092, 14.108], [2.077, 4.056, 10.985], [2.352, 7.379, 5.544], [8.678, 5.124, 7.437], [4.073, 1.382, 10.191], [8.343, 3.768, 9.409], [1.629, 8.667, 6.264], [3.401, 3.691, 16.052], [1.209, 7.846, 12.833], [1.968, 9.051, 9.345], [6.452, 7.775, 11.035], [1.655, 8.47, 7.89], [7.398, 9.168, 8.353], [0.541, 8.107, 14.314], [6.839, 9.308, 11.244], [5.978, 3.197, 10.099], [3.836, 0.393, 6.122], [2.869, 3.189, 7.352], [4.127, 7.128, 14.575], [0.127, 3.354, 7.656], [6.446, 6.46, 11.948], [7.943, 5.652, 6.073], [7.91, 9.407, 5.253], [1.211, 8.196, 10.468], [6.96, 10.434, 7.433], [0.519, 6.737, 15.152], [5.672, 6.67, 7.717], [6.789, 10.482, 5.812], [5.194, 10.15, 5.572], [1.777, 0.203, 9.297], [1.205, 2.884, 11.738], [5.534, 3.272, 6.478], [6.357, 3.721, 15.877], [0.074, 8.82, 5.776], [6.182, 8.06, 8.412], [6.534, 6.389, 6.385], [7.602, 4.289, 5.201], [2.514, 9.981, 5.87], [3.943, 3.288, 6.123], [8.33, 1.637, 14.593], [9.007, 8.393, 5.979], [6.916, 1.052, 15.097], [3.984, 0.674, 7.727], [2.973, 6.073, 6.291], [8.116, 2.613, 7.104], [3.692, 1.853, 5.368], [9.717, 8.322, 11.709], [1.683, 4.343, 9.446], [9.042, 3.619, 7.952], [3.614, 4.779, 5.468], [7.008, 1.477, 5.168], [7.3, 5.302, 11.11], [8.846, 6.849, 5.426], [1.891, 5.195, 12.182], [0.927, 2.136, 14.795], [8.65, 8.45, 7.577], [5.913, 5.393, 8.685], [3.44, 0.337, 9.2], [7.875, 9.49, 12.506], [5.003, 0.51, 12.94], [4.77, 2.604, 10.965], [6.879, 4.482, 9.748], [3.199, 2.11, 16.416], [5.52, 10.11, 11.667], [7.038, 2.917, 5.938], [7.579, 9.745, 9.854], [1.665, 5.462, 7.042], [3.652, 3.742, 11.077], [0.459, 5.993, 22.826], [7.746, 3.385, 16.686], [2.218, 4.1, 18.898], [8.099, 7.734, 20.817], [5.378, 0.738, 21.012], [3.888, 10.07, 16.297], [8.143, 2.482, 22.772], [6.913, 9.251, 18.868], [0.453, 2.493, 22.831], [5.536, 9.347, 17.401], [3.057, 7.478, 18.75], [0.277, 6.272, 17.254], [1.145, 3.684, 13.534], [0.452, 9.495, 22.832], [6.851, 4.233, 22.399], [7.88, 7.439, 18.552], [1.788, 10.278, 18.058], [6.894, 8.012, 16.461], [3.53, 0.32, 13.467], [6.932, 5.639, 18.38], [8.099, 4.231, 20.814], [8.143, 9.479, 22.778], [5.378, 4.238, 21.009], [1.601, 7.744, 22.403], [0.128, 0.741, 21.015], [9.656, 2.621, 15.726], [2.849, 7.75, 20.816], [1.48, 2.287, 18.738], [6.775, 2.854, 18.99], [8.099, 0.73, 20.819], [5.378, 7.742, 21.011], [9.245, 2.285, 19.164], [3.359, 0.998, 18.233], [0.126, 7.743, 21.016], [4.263, 2.489, 21.298], [6.849, 7.734, 22.402], [9.422, 9.756, 19.214], [9.803, 0.952, 16.818], [1.599, 0.743, 22.406], [8.148, 5.978, 22.772], [9.514, 2.488, 21.3], [3.953, 2.852, 19.118], [5.702, 2.487, 22.826], [2.894, 9.495, 22.776], [7.215, 0.166, 16.473], [4.048, 9.355, 19.122], [8.39, 4.15, 18.572], [3.119, 8.304, 15.743], [0.154, 0.687, 18.57], [1.455, 9.278, 14.964], [5.268, 2.056, 12.402], [7.33, 0.952, 18.84], [2.85, 4.241, 20.813], [2.899, 5.993, 22.767], [2.897, 2.496, 22.775], [9.516, 5.987, 21.3], [9.368, 7.713, 17.198], [2.43, 4.61, 16.959], [9.79, 4.105, 14.1], [9.512, 9.49, 21.303], [6.848, 0.733, 22.403], [4.057, 5.787, 19.214], [5.706, 5.987, 22.823], [4.266, 5.99, 21.294], [9.335, 5.978, 19.124], [0.128, 4.238, 21.015], [1.42, 5.985, 18.957], [4.409, 7.644, 17.238], [1.604, 4.241, 22.401], [4.262, 9.491, 21.302], [5.701, 9.486, 22.83], [2.849, 0.747, 20.82], [8.992, 8.812, 12.767], [8.173, 5.022, 13.598], [3.495, 5.783, 13.264], [10.033, 4.319, 17.126], [5.903, 2.308, 15.261], [5.419, 0.794, 18.174], [0.574, 8.111, 11.658], [2.457, 0.742, 15.005], [5.379, 4.313, 18.76], [1.855, 7.61, 17.15], [6.111, 6.83, 14.943], [4.94, 4.144, 16.642], [8.532, 9.13, 16.021], [6.715, 4.916, 14.894], [9.486, 8.735, 14.102], [5.04, 5.875, 12.272], [3.599, 9.222, 9.552]]}, "structure_after_r2SCAN": {"cell_angstrom": [10.5, 10.5, 28.0], "elements": "O O Si O O Si O O O O Si Si O Si O O Si Si Si O Si O O O Si Si O O O O Si Si O O O O Si O O O O O Si O Si Si O Si O O O O Si O O O O O O O O Si O Si Si Si O O Si O O O O O Hf O O O O O O Hf Hf Hf Hf O Hf Hf O O O O O O O Hf O Hf O O O O O O Hf O Hf Hf O O Hf O Hf O O O O O Hf Hf Hf O O Hf O O O Hf O O O Hf Hf O O Hf O O O O Hf Hf O O B Mg Mg O O O B Mg Mg O Mg O Mg O O O O", "tags": "10011100110111100111001010010100011010000001010000110001011001111111010121122121211112211111222221211221122211222122111111112222111221221211222211111111111111111", "positions_angstrom": [[2.944, 4.13, 14.416], [4.109, 6.675, 7.297], [1.584, 4.051, 7.82], [7.298, 6.826, 13.238], [5.976, 0.107, 14.044], [2.039, 4.091, 10.958], [2.352, 7.379, 5.544], [8.678, 5.124, 7.437], [3.994, 1.478, 10.155], [8.329, 3.781, 9.408], [1.629, 8.667, 6.264], [3.302, 3.739, 15.971], [1.088, 7.837, 12.778], [1.951, 9.1, 9.327], [6.372, 7.848, 11.013], [1.655, 8.47, 7.89], [7.398, 9.168, 8.353], [0.435, 8.125, 14.25], [6.771, 9.381, 11.208], [5.977, 3.232, 10.158], [3.836, 0.393, 6.122], [2.869, 3.189, 7.352], [4.031, 7.144, 14.495], [0.127, 3.354, 7.656], [6.391, 6.528, 11.906], [7.943, 5.652, 6.073], [7.91, 9.407, 5.253], [1.187, 8.251, 10.442], [6.96, 10.434, 7.433], [0.392, 6.755, 15.081], [5.672, 6.67, 7.717], [6.789, 10.482, 5.812], [5.194, 10.15, 5.572], [1.744, 0.244, 9.244], [1.172, 2.907, 11.693], [5.534, 3.272, 6.478], [6.238, 3.744, 15.763], [0.074, 8.82, 5.776], [6.182, 8.06, 8.412], [6.534, 6.389, 6.385], [7.602, 4.289, 5.201], [2.514, 9.981, 5.87], [3.943, 3.288, 6.123], [8.204, 1.698, 14.502], [9.007, 8.393, 5.979], [6.811, 1.067, 15.018], [3.984, 0.674, 7.727], [2.973, 6.073, 6.291], [8.116, 2.613, 7.104], [3.692, 1.853, 5.368], [9.674, 8.529, 11.621], [1.653, 4.372, 9.425], [9.042, 3.619, 7.952], [3.614, 4.779, 5.468], [7.008, 1.477, 5.168], [7.301, 5.364, 11.104], [8.846, 6.849, 5.426], [1.819, 5.24, 12.124], [0.826, 2.198, 14.733], [8.65, 8.45, 7.577], [5.913, 5.393, 8.685], [3.403, 0.386, 9.191], [7.788, 9.575, 12.476], [4.888, 0.54, 12.882], [4.713, 2.669, 10.962], [6.873, 4.504, 9.758], [3.1, 2.163, 16.347], [5.451, 10.203, 11.582], [7.038, 2.917, 5.938], [7.561, 9.772, 9.839], [1.665, 5.462, 7.042], [3.62, 3.829, 11.05], [0.339, 6.07, 22.733], [7.636, 3.488, 16.579], [2.109, 4.175, 18.812], [7.979, 7.811, 20.724], [5.259, 0.816, 20.919], [3.812, 10.1, 16.165], [8.023, 2.559, 22.678], [6.804, 9.312, 18.778], [0.334, 2.57, 22.738], [5.415, 9.396, 17.311], [2.924, 7.538, 18.655], [0.15, 6.345, 17.182], [1.051, 3.74, 13.47], [0.332, 9.573, 22.739], [6.731, 4.31, 22.306], [7.758, 7.502, 18.468], [1.68, 10.39, 17.885], [6.748, 8.014, 16.385], [3.41, 0.316, 13.379], [6.815, 5.703, 18.324], [7.979, 4.308, 20.72], [8.023, 9.556, 22.684], [5.258, 4.316, 20.916], [1.481, 7.821, 22.31], [0.008, 0.818, 20.922], [9.531, 2.712, 15.619], [2.729, 7.827, 20.723], [1.384, 2.359, 18.708], [6.68, 2.908, 18.876], [7.979, 0.808, 20.726], [5.258, 7.819, 20.918], [9.15, 2.384, 19.101], [3.27, 1.065, 18.174], [0.006, 7.82, 20.923], [4.143, 2.566, 21.205], [6.73, 7.811, 22.309], [9.323, 9.839, 19.12], [9.648, 1.116, 16.79], [1.479, 0.82, 22.313], [8.028, 6.055, 22.679], [9.394, 2.565, 21.207], [3.858, 2.927, 19.03], [5.582, 2.564, 22.733], [2.774, 9.572, 22.683], [7.133, 0.166, 16.372], [3.915, 9.448, 19.022], [8.284, 4.214, 18.482], [3.025, 8.339, 15.647], [0.062, 0.78, 18.488], [1.348, 9.301, 14.881], [5.147, 2.104, 12.41], [7.25, 1.001, 18.724], [2.73, 4.319, 20.72], [2.78, 6.071, 22.674], [2.777, 2.574, 22.682], [9.396, 6.065, 21.207], [9.236, 7.775, 17.104], [2.332, 4.662, 16.871], [9.677, 4.155, 13.985], [9.392, 9.568, 21.21], [6.728, 0.811, 22.31], [3.934, 5.848, 19.122], [5.586, 6.064, 22.73], [4.146, 6.067, 21.201], [9.226, 6.057, 19.032], [0.008, 4.315, 20.922], [1.308, 6.055, 18.875], [4.276, 7.696, 17.163], [1.484, 4.318, 22.308], [4.142, 9.568, 21.208], [5.581, 9.564, 22.736], [2.729, 0.825, 20.726], [8.929, 8.928, 12.698], [8.04, 5.019, 13.422], [3.444, 5.8, 13.175], [9.932, 4.385, 17.051], [5.781, 2.297, 15.239], [5.337, 0.85, 18.063], [0.508, 8.202, 11.604], [2.361, 0.774, 14.94], [5.278, 4.374, 18.675], [1.726, 7.685, 17.059], [5.997, 6.824, 14.869], [4.84, 4.207, 16.535], [8.361, 9.084, 15.873], [6.568, 4.887, 14.71], [9.395, 8.775, 14.029], [5.002, 5.888, 12.191], [3.571, 9.282, 9.571]]}, "run_times": ["melt and quench of 2 cells with the learned potential PET-MAD, 64 runs (161 atoms): 2,740 to 5,607 s each on 4 vCPUs (AMD EPYC, Intel Xeon).", "r²SCAN relaxation, 128 runs (161 atoms): 110 to 922 s each on 16 vCPUs (AMD EPYC, Intel Xeon).", "HSE06 single point, 4 runs (161 atoms): 529 to 701 s each on 16 vCPUs (AMD EPYC, Intel Xeon)."]}